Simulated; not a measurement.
{"formula": "Ag2GaBSe4", "space_group": "I-4", "property": "Seebeck coefficient against doping and temperature", "of": {"carriers": "electrons"}, "method": {"name": "Boltzmann equation at a constant relaxation time, on r²SCAN's bands with spin–orbit coupling", "program": "The DFT code and BoltzTraP2 26.3.1"}, "notes": ["BoltzTraP2 interpolated the bands from 356 k-points that symmetry leaves distinct, and misses further points near the edges by about 1 meV.", "Each mass is that of one parabolic band with as many electrons and the same conductivity or Seebeck coefficient.", "The values without an axis are for grains of all orientations side by side.", "While one sign of carrier conducts, the coefficient depends on how the relaxation time changes with energy, and not on its length. The second set of values has scattering in proportion to the density of states, which in doped crystals missed measurements by more, nearly always falling short, and sometimes had the wrong sign.", "Doping only moves the Fermi level in the static crystal's bands, which is crude at 10²¹ per cm³. Phonon drag and polarons are left out, and whether the crystal can be so doped or so heated isn't calculated.", "The remaining notes are on the crystal's structure and ground state.", "r²SCAN puts Cu's and Ag's filled d levels too high, so such a compound's gap is typically 0.6 to 1.1 eV too narrow, and can close."], "caution": "Some of these results are doubtful; see the notes after them.", "structure": {"cell": {"a": 5.883, "c": 10.154}, "sites": [["Ag", "2a", 0, 0, 0], ["Ag", "2c", 0, 0.5, 0.25], ["Ga", "2b", 0, 0, 0.5], ["B", "2d", 0, 0.5, 0.75], ["Se", "8g", 0.1935, 0.2786, 0.6366]], "relaxed_in": "r²SCAN", "starting_structure": "a calculated one from the Alexandria database"}, "values": {"net_doping_per_cm3": [1e+18, 1e+19, 1e+20, 1e+21], "seebeck_coefficient_microvolt_per_K": {"300 K": [-237, -84, -23, null], "600 K": [-328, -150, -48, null], "900 K": [-385, -199, -76, null]}, "seebeck_coefficient_with_scattering_by_density_of_states_microvolt_per_K": {"300 K": [-187, -49, -3, null], "600 K": [-270, -98, -6, null], "900 K": [-322, -138, -11, null]}, "seebeck_coefficient_by_axis_microvolt_per_K": {"a": {"300 K": [-237, -85, -23, null], "600 K": [-328, -150, -48, null], "900 K": [-386, -200, -77, null]}, "c": {"300 K": [-236, -84, -23, null], "600 K": [-326, -148, -47, null], "900 K": [-384, -198, -75, null]}}, "conductivity_over_relaxation_time_1e18_per_ohm_m_s": {"300 K": [0.2, 1.8, 12, null], "600 K": [0.18, 1.7, 12, null], "900 K": [0.17, 1.6, 11, null]}, "conductivity_over_relaxation_time_by_axis_1e18_per_ohm_m_s": {"a": {"300 K": [0.2, 1.8, 12, null], "600 K": [0.18, 1.7, 12, null], "900 K": [0.16, 1.6, 11, null]}, "c": {"300 K": [0.21, 1.9, 12, null], "600 K": [0.19, 1.8, 12, null], "900 K": [0.17, 1.6, 11, null]}}, "undoped_seebeck_coefficient_microvolt_per_K": {"900 K": -540}, "undoped_seebeck_coefficient_with_scattering_by_density_of_states_microvolt_per_K": {"900 K": -677}, "undoped_seebeck_coefficient_by_axis_microvolt_per_K": {"a": {"900 K": -498}, "c": {"900 K": -625}}, "undoped_conductivity_over_relaxation_time_1e18_per_ohm_m_s": {"900 K": 0.0029}, "undoped_conductivity_over_relaxation_time_by_axis_1e18_per_ohm_m_s": {"a": {"900 K": 0.0029}, "c": {"900 K": 0.0029}}, "undoped_carriers_of_each_sign_per_cm3": {"900 K": 1.6e+16}, "fermi_level_above_the_conduction_band_bottom_eV": {"300 K": [0.0, 0.12, 0.45, null], "600 K": [-0.06, 0.09, 0.44, null], "900 K": [-0.15, 0.06, 0.41, null]}, "conductivity_mass_in_electron_masses": {"300 K": [0.14, 0.15, 0.23, null], "600 K": [0.15, 0.16, 0.24, null], "900 K": [0.17, 0.18, 0.25, null]}, "seebeck_mass_in_electron_masses": {"300 K": [0.13, 0.14, 0.17, null], "600 K": [0.14, 0.14, 0.17, null], "900 K": [0.14, 0.15, 0.19, null]}, "highest_power_factor_over_relaxation_time_1e10_W_per_m_K2_s": {"300 K": 1.4, "600 K": 3.9, "900 K": 7.1}, "doping_at_that_power_factor_per_cm3": {"300 K": 4e+18, "600 K": 1e+19, "900 K": 1e+20}, "seebeck_coefficient_at_that_power_factor_microvolt_per_K": {"300 K": -134, "600 K": -137, "900 K": -69}, "with_a_coefficient_of_at_least_100_microvolt_per_K": {"highest_power_factor_over_relaxation_time_1e10_W_per_m_K2_s": {"900 K": 6.9}, "doping_at_that_power_factor_per_cm3": {"900 K": 3e+19}, "seebeck_coefficient_at_that_power_factor_microvolt_per_K": {"900 K": -132}}, "gap_of_these_bands_eV": 1.32}, "ground_state": {"method": "r²SCAN", "program": "dft", "energy_above_hull_meV_per_atom": 29, "magnetic_order": "none"}, "notes_on_the_results": {"notes": ["The bands have a gap of 1.32 eV, against a gap of 1.33 eV without spin–orbit coupling.", "Within 0.3 eV of their bottom, the conduction bands have minima at Γ (one valley).", "The undoped values hang on the gap, and the coefficient above all on the assumption that electrons and holes have the same relaxation time. At 900 K they hold only for a perfect crystal, since a real one's defects can outnumber so few carriers. At 900 K the coefficient can be tens of μV/K off, since the sums count no state over 18 kT from the Fermi level. At 300 and 600 K the gap is too wide for the sums to give them.", "A null Seebeck coefficient at one doping is where the Fermi level would lie over 0.5 eV beyond the gap, which wasn't calculated.", "The highest power factor is sought among the dopings of 10¹⁷ to 10²¹ per cm³ that give the coefficient the carriers' own sign, and leave the Fermi level within 0.5 eV of the gap. At 900 K it is still rising at one of those limits. At 900 K its coefficient is under 100 μV/K in size, so the carriers' own conduction of heat would leave a poor thermoelectric."], "on_the_method": {"known_error": "In our only tests with gaps over 1 eV in r²SCAN, on three oxides and TiCoSb, whose gaps reach 2.2 eV, it fell short of all 14 measured coefficients, typically by a third."}}, "run_times": {"this_property": ["r²SCAN+SOC single point with band energies, 4 runs (8 atoms, 4×4×4 k-mesh): from 12 s (bands at 15 k-points) to 52 s (bands at 181 k-points) on 16 vCPUs (AMD EPYC), summing to 2.1 min.", "BoltzTraP2, band interpolation and Boltzmann transport (8 atoms, 12 bands, 356 irreducible k-points): 14 s on 4 vCPUs (AMD EPYC).", "BoltzTraP2, band interpolation and search for valleys (8 atoms, 12 bands, 356 irreducible k-points): 11 s on 4 vCPUs (AMD EPYC).", "Together these used 35 vCPU-minutes."]}}